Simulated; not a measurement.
{"formula": "Na3PdSc3O8", "space_group": "R-3m", "property": "orbital make-up of the electronic states", "method": {"name": "r²SCAN, with Löwdin's projections of the states", "program": "our DFT code", "known_error": "In our tests on 61 crystals, our DFT code and VASP agreed within 0.05 eV on a centre and 1 point on a share nine times in ten, but another choice of orbitals often changes a share by 10 to 60% of itself, and typically moves a centre by 0.1 eV, or by 0.3 for an early metal's d and 0.7 for a metal's p."}, "notes": ["Our DFT code projects the states on free atoms' orbitals, made orthogonal by Löwdin's method, and our own script averages over energy, so counts and shares are approximate.", "A shell's centre is the mean energy of the middle 80% of its filled states, over all its element's atoms, and its marks are the means around their 10% and 90% points. Its count includes its share of the bonds, so a formally empty shell has one too.", "What a shell has below the lowest energy that is counted, as in the 2s bands of N, O and F, is left out, so its count can be short.", "Energies are from the valence-band top, and states are counted down to −12 eV. A shell may have gaps between its marks, so its centre is a mean and needn't be a level. Weight in a distant band can pull a mark far out, and the centre too.", "The shares of the highest filled and the lowest empty state are means over any states that are degenerate with them. Those within 0.3 eV can differ, since a flatter band nearby can outweigh that state.", "The rest of the states lies in shells that aren't named, such as most elements' outer s, or in no orbital, as between the atoms. Most metals' empty p shells aren't projected on, so their neighbours' counts and shares take in part of that weight.", "The d shell of Sc is wide enough to take in part of the neighbours' states, so its weight in the filled states can be too high.", "The remaining notes are on the crystal's structure and ground state.", "In our tests on compounds of Rh, Ir, Pd, Pt or Au with oxygen or a halogen, the gap in r²SCAN was typically 30 to 50% narrower than HSE06's, which may itself be too wide."], "values": {"filled_shells": {"Pd 4d": {"electrons_per_atom": 7.9, "centre_eV": -3.4, "lower_mark_eV": -4.8, "upper_mark_eV": -0.3}, "Sc 3d": {"electrons_per_atom": 1.2, "centre_eV": -2.56, "lower_mark_eV": -4.2, "upper_mark_eV": -1.4}, "O 2p": {"electrons_per_atom": 5.0, "centre_eV": -2.09, "lower_mark_eV": -4.1, "upper_mark_eV": -0.6}}, "shares_within_0.3_eV_of_the_valence_band_top_percent": {"O 2p": 64, "Pd 4d": 31, "Sc 3d": 1, "the rest": 3}, "shares_within_0.3_eV_of_the_conduction_band_bottom_percent": {"O 2p": 44, "Pd 4d": 42, "Sc 3d": 6, "the rest": 9}, "shares_of_the_highest_filled_state_percent": {"O 2p": 69, "Pd 4d": 28, "the rest": 2}, "shares_of_the_lowest_empty_state_percent": {"Pd 4d": 43, "O 2p": 40, "Sc 3d": 6, "the rest": 10}}, "structure": {"cell": {"a": 6.241, "c": 16.267}, "sites": [["Na", "9d", 0.5, 0, 0.5], ["Pd", "3a", 0, 0, 0], ["Sc", "9e", 0.5, 0, 0], ["O", "6c", 0, 0, 0.2666], ["O", "18h", 0.1602, 0.8398, 0.0663]], "relaxed_in": "r²SCAN", "starting_structure": "a calculated one from the Alexandria database"}, "ground_state": {"method": "r²SCAN", "program": "our DFT code", "energy_above_hull_meV_per_atom": 9, "magnetic_order": "none"}, "run_times": {"this_property": ["Our DFT code, r²SCAN single point with density of states (15 atoms, 5×5×5 k-mesh, 11×11×11 k-mesh for the density of states): 19 s on 16 vCPUs (AMD EPYC)."]}}